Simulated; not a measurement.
{"formula": "Ir3Sn7", "space_group": "Im-3m", "property": "plasma frequency and Fermi velocity", "method": {"name": "r²SCAN", "program": "The DFT code and BoltzTraP2 26.3.1", "known_error": "In our tests on 28 metals, its plasma frequencies missed the measured ones by 13% in the median and were mostly too high, most of all in the magnets Fe and FeSn, at 1.7 and 2.6 times the measured."}, "notes": ["BoltzTraP2 interpolated the bands from 145 irreducible k-points. The sums over the Fermi surface are at 300 K, without spin–orbit coupling. The plasma frequency is Drude's, unscreened. All electrons are taken to have one mean free path λ, which isn't calculated. Correlations that make electrons heavier are left out.", "The remaining notes are on the crystal's structure and ground state.", "r²SCAN puts grey tin, the reference for Sn, about 0.1 eV per atom too far below white tin, the metal (against the real difference in Mehl et al., arXiv:2010.07168). So a metal's formation energy can be about 0.1 eV too high for each Sn atom, as our fit to measured intermetallics also finds, with a wide scatter. That changes its energy above the hull only where elemental Sn is a competing phase."], "caution": "Some of these results are doubtful; see the notes after them.", "values": {"plasma_frequency_eV": 1.13, "rms_fermi_velocity_1e5_m_per_s": 3.56, "resistivity_times_mean_free_path_1e-16_ohm_m2": 147}, "structure": {"cell": {"a": 9.429}, "sites": [["Ir", "12e", 0.3421, 0, 0], ["Sn", "12d", 0.25, 0, 0.5], ["Sn", "16f", 0.1648, 0.1648, 0.1648]], "relaxed_in": "r²SCAN", "starting_structure": "a measured one from the Crystallography Open Database"}, "ground_state": {"method": "r²SCAN", "program": "dft", "energy_above_hull_meV_per_atom": 23, "magnetic_order": "none"}, "notes_on_the_results": {"notes": ["In this method it has few carriers, whose number rests on a slight overlap of the bands, so these figures are only rough.", "The remaining notes are on the crystal's structure and ground state.", "Spin–orbit coupling takes the ground state's density of states at the Fermi level from 0.09 to 0.18 per eV per atom."]}, "run_times": {"this_property": ["r²SCAN single point with band energies, 7 runs (20 atoms, 5×5×5 k-mesh): from 11 s (bands at 16 k-points) to 2.1 min (bands at 320 k-points) on 16 vCPUs, summing to 7.6 min.", "BoltzTraP2, band interpolation and Boltzmann transport, 4 runs (20 atoms, 6 bands): from 2 s (16 irreducible k-points) to 3 s (145 irreducible k-points) on 4 vCPUs (AMD EPYC), summing to 11 s.", "Together these used 2.0 vCPU-hours."]}}